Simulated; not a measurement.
{"formula": "Y2NiCoO6", "space_group": "R-3", "property": "band gap and magnetic moments under pressure", "method": {"name": "r²SCAN+U (U = 2.4 eV on Ni and 2.3 eV on Co), from cells of slightly less and more volume with the shape and atoms relaxed, at 0 K", "program": "dft", "known_error": "In our tests of r²SCAN on nine mostly stiff crystals without moments, the gap's dE/d ln V was on average 1.0 eV from the measured one and its dE/dP 7 meV per GPa, though a soft crystal's error per GPa can be many times that, and those tests say nothing of a magnet's slopes."}, "notes": ["The remaining notes are on the crystal's structure and ground state.", "In our tests on oxides, the gap in r²SCAN with a U missed measured ones by 0.5 eV on average, and was about as often too wide as too narrow.", "r²SCAN+U can choose the wrong magnetic order, or give one to a crystal that really has none."], "caution": "Some of these results are doubtful; see the notes after them.", "structure": {"cell": {"a": 5.409, "c": 12.546}, "sites": [["Y", "6c", 0, 0, 0.2544], ["Ni", "3a", 0, 0, 0], ["Co", "3b", 0, 0, 0.5], ["O", "18f", 0.0165, 0.4194, 0.2505]], "relaxed_in": "r²SCAN+U (U = 2.4 eV on Ni and 2.3 eV on Co)", "starting_structure": "a guess, made by putting other elements into another crystal's structure, and relaxing or resizing it with learned potentials"}, "values": {"gap_slope_with_pressure_meV_per_GPa": -2.2, "gap_slope_with_log_volume_eV": 0.39, "least_direct_gap_slope_with_log_volume_eV": 0.14, "log_moment_slope_with_log_volume": 0.52, "hydrostatic_bulk_modulus_GPa": 178}, "ground_state": {"method": "r²SCAN+U", "program": "dft", "energy_above_hull_meV_per_atom": 49, "band_gap_eV": 0.94, "magnetic_order": "ferromagnetic"}, "notes_on_the_results": {"notes": ["With 2% less and more volume (steps of 0.02 in ln V), and the shape and atoms relaxed, in the same magnetic order, the pressure changes by +3.79 and −3.34 GPa, which is a bulk modulus of 178 GPa. Each 1% of volume changes a by 0.28% and c by 0.45%.", "The r²SCAN+U gap changes by −7 meV when squeezed and by +9 meV when stretched, so dE/d ln V is 0.39 eV and dE/dP is −2.2 meV per GPa.", "The least direct gap changes by −3 meV when squeezed and by +2 meV when stretched, so its dE/d ln V is 0.14 eV and its dE/dP is −0.8 meV per GPa.", "The integral of the spin density's size, which is 0.35 μB per atom, changes by −1.00% when squeezed and by +1.06% when stretched, so d ln m/d ln V is 0.52. The net moment doesn't change.", "A slope of under 1 eV in the volume is within the method's error, so even its sign is unsure.", "The remaining notes are on the crystal's structure and ground state.", "The crystal lies 49 meV per atom above another structure of this formula, one built by analogy with a form of Sm₂NiCoO₆, in space group P2_1/c."]}, "run_times": {"this_property": ["r²SCAN+U relaxation in a fixed cell, 5 runs (10 atoms, 7×7×7 k-mesh, spin-polarised): from 14 s (3 steps) to 19 s (4 steps) on 16 vCPUs (Intel Xeon), summing to 80 s.", "r²SCAN+U single point with band energies, 3 runs (10 atoms, 7×7×7 k-mesh, spin-polarised): from 9 s to 15 s (both of those: bands at 51 k-points) on 16 vCPUs (Intel Xeon), summing to 35 s.", "Together these used 31 vCPU-minutes."]}}